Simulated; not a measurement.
{"title": "A matched pair for the selective deposition of Ru: Ru(tmm)(CO)₃, with triazole as the inhibitor, on TiN(100) and on SiO₂", "precursor": "Ru(tmm)(CO)₃ [tricarbonyl(trimethylenemethane)ruthenium]", "inhibitor": "triazole [1,2,4-triazole]", "co-reactant": "H₂ [hydrogen]", "series": ["Selective deposition: each precursor, after triazole [1,2,4-triazole], on two surfaces. The first is bare TiN(100), and the second is amorphous SiO₂ with 4.1 OH per nm²", "Selective deposition: Ru(tmm)(CO)₃ [tricarbonyl(trimethylenemethane)ruthenium], after each inhibitor, on two surfaces. The first is bare TiN(100), and the second is amorphous SiO₂ with 4.1 OH per nm²"], "method": "Plane-wave PAW DFT, on periodic slabs. Learned potentials quenched any glass and proposed the poses and paths, and r²SCAN+rVV10 refined the lowest, so it gives the structures, bond lengths and charges. The other functionals' energies are single points on those structures, with hybrids only where the slab has a gap. A lower pose or path may exist, and only a few sorts of first reaction were searched. On a layer those were up to three sorts at what is left of the surface, and one attack on the inhibitor.", "known_errors": "Such calculations failed our test of whether they predict a measured selectivity. A kinetic rule, which we fixed beforehand, turned their energies into a call of growth on one surface, on the other, or with no selectivity. It was right for 22 of 50 published cases (44%), where always saying “no selectivity” is right for 25. Of the 25 selective cases it got 6 and had 3 backwards, and it called 9 of the other 25 selective. Where all the functionals agreed it was right for 19 of 38. On 24 further cases it got 11, as does that same guess. This tests the slabs, the energies and that rule together, and says nothing of any one energy's accuracy. The simpler comparisons of rates that are given here weren't tested themselves, and neither they nor the methods' agreement should be read as a forecast of whether or where a film grows. Each surface is one small, ideal patch, which is taken to stay as it is. A rate is that of the most reactive site that was found, however scarce, so a face with few such sites can seem as reactive as one with many. Steps, grain boundaries, dirt, later reactions, the precursor's decomposition in the gas and the growth of nuclei are left out, so a ratio of first steps' rates isn't a film's selectivity. This method's transition states missed our check against measurements: r²SCAN+rVV10 put 18 of 19, mostly of small molecules on silicon and metals, lower against the gas than experiments do, and was off by 0.38 eV on average (76% of their mean size, or 3.7 decades in a rate at 250 °C), and rev-vdW-DF2 by 0.30 eV (59%). A second check judged r²SCAN+rVV10's mean errors by pass marks that we fixed beforehand. Its measurements are mostly of small molecules, and its desorptions mostly of weakly bound ones, near 200 K. The 55 free-energy barriers to desorption from metals were 22% off, mostly too high, which passes, but is no better than guessing one value for all (rev-vdW-DF2 was 30% off, mostly too low, and misses). Without Au and Ag r²SCAN+rVV10's error is 32%, which would miss. The 31 on bare oxides and graphite were 18% off, which passes (rev-vdW-DF2 was 29% off, and misses). The 20 prefactors of desorption were 1.5 decades off, mostly too high, which only just passes, but is no better than guessing one value for all. The 16 free-energy barriers to a first reaction on metals were 26% off, mostly too low, which misses (rev-vdW-DF2 was 26% off, mostly too low, and misses). The 14 free-energy barriers to a layer's decomposition on metals were 51% off, mostly too high, which misses, and is no better than guessing one value for all (rev-vdW-DF2 was 50% off, and misses). The worst was four times too high, in a perfect layer that left its fragments no free site, and 3 more layers gave no value. The 10 chances that a precursor reacts at a collision were 4.2 decades off, too high in 8, which misses, and is no better than guessing one value for all (rev-vdW-DF2 was 4.0 decades off, too high in 8, and misses). About half of those references are our estimates from the dose that saturates a face, whereas the calculation is for its best site. The 12 chances that H₂ or CH₄ reacts at a collision with a metal were 1.6 decades off, too high in 12, which passes (rev-vdW-DF2 was 1.0 decades off, too high in 10, and passes). The 43 full layers' densities were 27% off, which misses. On metals the outcome was right for 42 of 43 molecules that react on heating, and 18 of 27 that leave whole, which misses. Another 5 of its slowest cases hadn't ended. No rate was checked for a precursor of Mo, Ru or Hf, on a native oxide, or for any precursor on a layer. The SiO₂ slab isn't in its lowest form. The values here count from the slab as it was prepared, unless they say otherwise.", "definitions": "Energies are electronic ones, in eV, with no zero-point term. A binding energy, a top and a reaction energy count from the surface and the molecule apart, and are negative where they lie lower. A reaction's top is its highest saddle, or what stands in for one, and its products may lie higher still. Its barrier is that top above the whole molecule's bound state, as it's given. No barrier was searched between that state and the gas or a path's start, so the desorption barrier is taken as the binding's size. A reaction's values are those of the site where its path was followed, and its product may lie lower at another. A table of the fastest reaction's rates takes each method's own fastest at each temperature. But on a layer each reaction's way in from the gas was followed too, and gives the top where it's the harder step. A layer's loss counts from the intact layer, with any co-reactant apart. It's that of one of the better-held molecules, so a weaker one may go sooner, and the last ones later. A method that has no value for it is given r²SCAN+rVV10's in the fates. Those and the uptakes are a freshly dosed layer's, before any co-reactant. A star marks what is bound to the surface, and ·H a molecule or ligand that has taken up a hydrogen.", "rates": {"about": "Rates are by transition-state theory, from each named method's energies on r²SCAN+rVV10's structures, with a value for each temperature. The spread is the range of the methods' logarithms. rev-vdW-DF2 and optB88-vdW are close kin, so their agreement shows little. Gases are ideal, with their translation, rigid rotation, symmetry number and spin. Calculated vibrations are r²SCAN+rVV10's harmonic ones, of the whole molecule and of the surface's light atoms that it engages. A small imaginary one counts as real, and any under 50 cm⁻¹ is raised to that. Estimated vibrations come from a rule of ours, which turns a gas's rigid motions into soft vibrations and is fitted to calculated ones, so their prefactors are only typical ones. On 919 calculated states, most of them outside that fit, it misses the free energy's thermal part by 12% on average (about 13-fold in a rate at 280 °C), and by far more with bulky ligands, so it's shifted to match a like calculated state where there is one. For a bulky precursor that is bonded or reacting on an insulator's layer, that shift instead comes from fits of ours to how tightly its structure is held, made on about 4,000 calculated states. With each face left out in turn, they miss those states' thermal part by 5% on average (about threefold in a rate at 250 °C). They're less sure in the most crowded states, and at a top that is no saddle. On a conductor's layer the same fits are used, and are less sure, since they were made on insulators. They're corrected there by half of their mean miss on the clean face, for that precursor or else for others. Every site is taken to cover 0.2 nm², to match the calculated one, to ignore its neighbours and to trap each molecule that strikes it while it's empty. Desorption follows from that by detailed balance. “At once” marks a constant over kT/h, about 10¹³ s⁻¹, where this theory fails and no spread is given. A reaction's rate is how fast an unreacted site is converted for good, if that were its only reaction. A product can fall back until its by-product leaves, or until a further step uses it up, which is assumed to take a second. Only the time that a site spends unreacted is counted, so a rate can exceed that step's. A layer's group that leaves as a molecule counts as lost only once it's in the gas. An H atom that splits off an arriving molecule on a metal is assumed not to return. The rate includes the wait for a molecule, so it can't exceed the collisions, and methods that all reach that limit may still differ on the barrier. Tunnelling, other conformers and a weakly bound molecule's free gliding are left out, so the spread isn't the whole error. These are single steps on an ideal face, and not rates of growth.", "celsius": [150, 250, 350], "pressures_Pa": {"precursor": 10, "inhibitor": 100, "co-reactant": 100}}, "surfaces": {"TiN(100)": {"is": "bare TiN(100)", "work_function_eV": {"r²SCAN+rVV10": 2.79}}, "SiO₂": {"is": "amorphous SiO₂ with 4.1 OH per nm²", "note": "This is one patch of 1.5 nm² of one glass, whose sites differ from each other and from other patches'. It has strained small rings, and hollows about 5 Å deep.", "its_form_here": "These are the values of another form of the surface, 0.02 eV below the prepared one in r²SCAN+rVV10, to which it relaxed once a molecule was taken off.", "slab's_band_edges_from_the_vacuum_eV": {"r²SCAN+rVV10": {"highest_filled": -7.92, "lowest_empty": -1.73}, "HSE06-D3(BJ)": {"highest_filled": -8.86, "lowest_empty": -1.55}}}}, "precursor_on_the_clean_surfaces": {"TiN(100)": {"cell": "1.16 nm², 104 atoms before the gas, 3×3 k-points and 540 eV", "whole_molecule": {"held_by": "2 bonds between its C and the face's Ti and 3 bonds between its O and the face's Ti", "shortest_distances_Å": {"its C to the face's Ti": 2.13, "its O to the face's Ti": 2.13}, "its_most_stretched_bond": "C–O, by 8%", "bader_charge_of_the_bound_molecule_e": -1.15, "binding_energy_eV": {"r²SCAN+rVV10": -1.53, "rev-vdW-DF2": -1.04, "optB88-vdW": -1.26, "spread": "0.49 eV (32%)"}, "vibrations": "calculated", "desorption": {"log10_prefactor_per_second_at_250_C": 19.3, "log10_rate_constant_per_second": {"r²SCAN+rVV10": [1.7, 5.1, 7.4], "rev-vdW-DF2": [7.6, 9.9], "optB88-vdW": [5.0, 7.8, 9.6]}}}, "fastest_reaction_by_r²SCAN+rVV10_at_250_C": {"equation": "Ru(tmm)(CO)₃ → Ru(tmm)(CO)₂* + CO*", "doubts": ["Some of these results are doubtful; see the notes after them."], "sort": "scission of its Ru–CO bond", "lengths_at_its_top_Å": {"Ru–C, parting": 2.74}, "bader_charge_of_the_gas's_atoms_at_its_end_e": -1.15, "barrier_eV": {"r²SCAN+rVV10": 0.76, "rev-vdW-DF2": 0.74, "optB88-vdW": 0.69, "spread": "0.07 eV (9%)"}, "top_eV": {"r²SCAN+rVV10": -0.77, "rev-vdW-DF2": -0.3, "optB88-vdW": -0.57, "spread": "0.47 eV (61%)"}, "reaction_energy_eV": {"r²SCAN+rVV10": -1.75, "rev-vdW-DF2": -1.32, "optB88-vdW": -1.57, "spread": "0.43 eV (25%)"}, "vibrations": "calculated", "log10_prefactor_per_second_at_250_C": 13.1, "notes_on_the_results": {"doubts": ["By r²SCAN+rVV10 at 250 °C its product mostly falls back, so its rate rests on the assumed further step, and would be higher if that is quicker, as when its parts move apart on the metal or one of them desorbs.", "Its reaction energy is that of a lower form of the product, to which no way was calculated."]}}, "other_reactions": [{"equation": "Ru(tmm)(CO)₃ → RuC₇H₆O₃*, with new covalent bonds", "r²SCAN+rVV10": {"reaction_energy_eV": -1.32}, "notes_on_the_results": {"doubts": ["At 250 °C its product mostly falls back."]}}, {"equation": "Ru(tmm)(CO)₃ → C₇H₅O₃Ru* + H*, by C–H scission, with the H going to the face's N", "r²SCAN+rVV10": {"reaction_energy_eV": 0.11}, "notes_on_the_results": {"doubts": ["At 250 °C its product mostly falls back."]}}]}, "SiO₂": {"cell": "1.45 nm², 101 atoms before the gas, 1×1 k-points and 540 eV", "whole_molecule": {"held_by": "1 hydrogen bond between its O and the face's H", "shortest_distances_Å": {"its O to the face's H": 2.04}, "bader_charge_of_the_bound_molecule_e": 0.04, "binding_energy_eV": {"r²SCAN+rVV10": -0.86, "rev-vdW-DF2": -0.73, "optB88-vdW": -1.06, "HSE06-D3(BJ)": -0.93, "ωB97M-V": -0.89, "spread": "0.33 eV (38%)"}, "vibrations": "calculated", "desorption": {"log10_prefactor_per_second_at_250_C": 17.6, "log10_rate_constant_per_second": {"r²SCAN+rVV10": [8.8, 10.5], "rev-vdW-DF2": [10.3, 11.7, 12.7], "optB88-vdW": [6.3, 8.5, 9.9], "HSE06-D3(BJ)": [7.9, 9.8, 11.0], "ωB97M-V": [8.4, 10.2]}}}, "fastest_reaction_by_r²SCAN+rVV10_at_250_C": {"equation": "O–H* + Ru(tmm)(CO)₃ → O–Ru(CO)₃(tmm·H)*", "doubts": ["Some of these results are doubtful; see the notes after them."], "sort": "addition of the face's O–H to its tmm ligand and its Ru", "lengths_at_its_top_Å": {"O–H, parting": 1.51, "H–C, forming": 1.3, "Ru–O, forming": 3.41}, "bader_charge_of_the_gas's_atoms_at_its_end_e": 0.73, "barrier_eV": {"r²SCAN+rVV10": 1.03, "rev-vdW-DF2": 0.96, "optB88-vdW": 0.96, "HSE06-D3(BJ)": 1.05, "ωB97M-V": 1.02, "spread": "0.09 eV (9%)"}, "top_eV": {"r²SCAN+rVV10": 0.17, "rev-vdW-DF2": 0.24, "optB88-vdW": -0.1, "HSE06-D3(BJ)": 0.12, "ωB97M-V": 0.13, "spread": "0.34 eV (200%)"}, "reaction_energy_eV": {"r²SCAN+rVV10": -1.23, "rev-vdW-DF2": -1.05, "optB88-vdW": -1.39, "HSE06-D3(BJ)": -1.19, "ωB97M-V": -1.33, "spread": "0.34 eV (28%)"}, "vibrations": "calculated", "log10_prefactor_per_second_at_250_C": 12.0, "notes_on_the_results": {"doubts": ["By r²SCAN+rVV10 at 250 °C its product mostly falls back, so its rate rests on the assumed further step, and would be higher if that is quicker.", "Its reaction energy is that of a lower form of the product, to which no way was calculated."]}}, "other_reactions": [{"equation": "Ru(tmm)(CO)₃ → Ru(tmm)(CO)₂* + CO", "doubts": ["Some of these results are doubtful; see the notes after them."], "r²SCAN+rVV10": {"reaction_energy_with_the_by_product_in_the_gas_eV": 0.93}, "notes_on_the_results": {"doubts": ["Its saddle is very loose, or another motion's."]}}]}}, "inhibitor_on_the_clean_surfaces": {"TiN(100)": {"cell": "1.16 nm², 104 atoms before the gas, 3×3 k-points and 510 eV", "whole_molecule": {"held_by": "1 bond between its N and the face's Ti and 1 hydrogen bond between its H and the face's N", "shortest_distances_Å": {"its N to the face's Ti": 2.24, "its H to the face's N": 2.14}, "bader_charge_of_the_bound_molecule_e": -0.03, "binding_energy_eV": {"r²SCAN+rVV10": -1.15, "rev-vdW-DF2": -1.03, "optB88-vdW": -1.11, "spread": "0.12 eV (10%)"}, "vibrations": "calculated", "desorption": {"log10_prefactor_per_second_at_250_C": 16.9, "log10_rate_constant_per_second": {"r²SCAN+rVV10": [4.4, 6.8, 8.4], "rev-vdW-DF2": [5.8, 7.9, 9.4], "optB88-vdW": [4.9, 7.2, 8.7], "spread": [1.4, 1.1, 1.0]}}}, "fastest_reaction_by_r²SCAN+rVV10_at_250_C": {"equation": "triazole → C₂H₂N₃* + H*, by N–H scission, with the H going to the face's N", "doubts": ["Some of these results are doubtful; see the notes after them."], "sort": "scission of its N–H bond at the face's N", "lengths_at_its_top_Å": {"N–H, parting": 1.29, "H–N, forming": 1.3}, "barrier_eV": {"r²SCAN+rVV10": 0.27, "rev-vdW-DF2": 0.3, "optB88-vdW": 0.32, "spread": "0.05 eV (19%)"}, "top_eV": {"r²SCAN+rVV10": -0.88, "rev-vdW-DF2": -0.73, "optB88-vdW": -0.79, "spread": "0.15 eV (17%)"}, "reaction_energy_eV": {"r²SCAN+rVV10": -1.38, "rev-vdW-DF2": -1.15, "optB88-vdW": -1.25, "spread": "0.23 eV (17%)"}, "vibrations": "calculated", "log10_prefactor_per_second_at_250_C": 12.9, "notes_on_the_results": {"doubts": ["By r²SCAN+rVV10 at 250 °C its H could return within a second, so its rate holds only if that H is carried off.", "Its reaction energy is that of a lower form of the product, to which no way was calculated."]}}, "log10_rate_of_the_fastest_reaction_per_site_per_second": {"r²SCAN+rVV10": [5.5, 5.4, 5.4], "rev-vdW-DF2": [5.5, 5.4, 5.4], "optB88-vdW": [5.5, 5.4, 5.4], "spread": [0.0, 0.0, 0.0]}, "other_reactions": [{"equation": "triazole → C₂H₂N₃* + H*, by N–H scission, on the face's metal atoms", "r²SCAN+rVV10": {"reaction_energy_eV": -1.84}}, {"equation": "triazole → C₂H₃N₃*, with its ring open", "r²SCAN+rVV10": {"reaction_energy_eV": -2.09}}]}, "SiO₂": {"cell": "1.45 nm², 101 atoms before the gas, 1×1 k-points and 540 eV", "whole_molecule": {"held_by": "2 hydrogen bonds between its N and the face's H and 1 hydrogen bond between its H and the face's O", "shortest_distances_Å": {"its N to the face's H": 1.81, "its H to the face's O": 1.92}, "bader_charge_of_the_bound_molecule_e": 0.07, "binding_energy_eV": {"r²SCAN+rVV10": -1.26, "rev-vdW-DF2": -1.18, "optB88-vdW": -1.33, "HSE06-D3(BJ)": -1.24, "ωB97M-V": -1.26, "spread": "0.15 eV (12%)"}, "vibrations": "calculated", "desorption": {"log10_prefactor_per_second_at_250_C": 17.3, "log10_rate_constant_per_second": {"r²SCAN+rVV10": [3.5, 6.2, 7.9], "rev-vdW-DF2": [4.5, 6.9, 8.6], "optB88-vdW": [2.6, 5.4, 7.3], "HSE06-D3(BJ)": [3.8, 6.4, 8.1], "ωB97M-V": [3.5, 6.2, 8.0], "spread": [1.9, 1.5, 1.3]}}}, "fastest_reaction_by_r²SCAN+rVV10_at_250_C": {"equation": "OH* + triazole → C₂H₂N₃* + H₂O", "sort": "condensation of its N–H with the face's O–H group", "lengths_at_its_top_Å": {"N–H, parting": 1.01, "Si–O, parting": 1.68, "H–O, forming": 2.32, "Si–N, forming": 2.07}, "barrier_eV": {"r²SCAN+rVV10": 1.36, "rev-vdW-DF2": 1.32, "optB88-vdW": 1.39, "HSE06-D3(BJ)": 1.4, "ωB97M-V": 1.42, "spread": "0.10 eV (7%)"}, "top_eV": {"r²SCAN+rVV10": 0.11, "rev-vdW-DF2": 0.15, "optB88-vdW": 0.06, "HSE06-D3(BJ)": 0.16, "ωB97M-V": 0.16, "spread": "0.10 eV (91%)"}, "reaction_energy_with_the_by_product_in_the_gas_eV": {"r²SCAN+rVV10": 0.5, "rev-vdW-DF2": 0.46, "optB88-vdW": 0.4, "HSE06-D3(BJ)": 0.43, "ωB97M-V": 0.46, "spread": "0.10 eV (20%)"}, "desorption_barrier_of_the_by_product_eV": {"r²SCAN+rVV10": 0.73, "rev-vdW-DF2": 0.71, "optB88-vdW": 0.74, "HSE06-D3(BJ)": 0.73, "ωB97M-V": 0.67, "spread": "0.07 eV (10%)"}, "vibrations": "calculated"}, "log10_rate_of_the_fastest_reaction_per_site_per_second": {"r²SCAN+rVV10": [-5.2, -2.8, -2.4], "rev-vdW-DF2": [-4.8, -3.1, -2.7], "optB88-vdW": [-5.5, -2.6, -2.0], "HSE06-D3(BJ)": [-5.6, -3.3, -2.9], "ωB97M-V": [-5.8, -3.3, -2.8], "spread": [1.0, 0.7, 0.9]}, "other_reactions": [{"equation": "triazole → C₂H₂N₃* + H*, by N–H scission, opening one of the face's Si–O bonds", "r²SCAN+rVV10": {"reaction_energy_eV": -0.12}, "notes_on_the_results": {"doubts": ["At 250 °C its product mostly falls back."]}}]}}, "inhibitor_layers": {"TiN(100)": {"form": "a layer of C₂H₂N₃ from triazole, held by N–Ti bonds (triazole → C₂H₂N₃* + ½ H₂)", "molecules_in_the_cell": 10, "molecules_per_nm2": 5.6, "height_Å": 4.1, "bonds_to_the_face": {"N–Ti": {"for_each_molecule": 2.0, "mean_Å": 2.17}}, "share_of_the_face_hidden_from_above": 0.94, "widest_opening_from_above_Å": 1.1, "widest_opening_with_one_missing_Å": 1.8, "energy_of_adding_the_first_eV": {"r²SCAN+rVV10": -2.02, "rev-vdW-DF2": -1.78, "optB88-vdW": -1.92, "spread": "0.24 eV (12%)"}, "loss_by_H₂": {"equation": "C₂H₂N₃* + H₂ → triazole + H*", "doubts": ["Some of these results are doubtful; see the notes after them."], "top_eV": {"r²SCAN+rVV10": 1.09, "rev-vdW-DF2": 1.15, "optB88-vdW": 1.11, "spread": "0.06 eV (6%)"}, "note": "In r²SCAN+rVV10 its top is crossed far faster than this, and the rate is set by the escape of what leaves.", "reaction_energy_with_the_by_product_adsorbed_eV": {"r²SCAN+rVV10": 0.7, "rev-vdW-DF2": 0.77, "optB88-vdW": 0.8, "spread": "0.10 eV (14%)"}, "reaction_energy_with_the_by_product_in_the_gas_eV": {"r²SCAN+rVV10": 2.0, "rev-vdW-DF2": 1.84, "optB88-vdW": 2.01, "spread": "0.17 eV (8%)"}, "vibrations": "calculated", "log10_rate_per_molecule_per_second": {"r²SCAN+rVV10": [-15.3, -10.7, -7.5], "rev-vdW-DF2": [-13.4, -9.1, -6.3], "optB88-vdW": [-15.5, -10.8, -7.7], "spread": [2.1, 1.7, 1.4]}, "notes_on_the_results": {"doubts": ["The layer is crowded, in that its weakest molecule gains 0.5 eV less than a lone one in r²SCAN+rVV10. Any one molecule's loss can relieve that, so a fast loss may only thin the layer."]}}}, "SiO₂": {"form": "a layer of C₂H₂N₃ from triazole, held by N–Si bonds, in place of some of the face's OH (triazole + OH* → C₂H₂N₃* + H₂O)", "molecules_in_the_cell": 5, "molecules_per_nm2": 3.4, "height_Å": 2.0, "bonds_to_the_face": {"N–Si": {"for_each_molecule": 1.0, "mean_Å": 1.75}}, "hydrogen_bonds": {"the face's O–H to its N": {"for_each_molecule": 0.2, "mean_Å": 1.77}}, "share_of_the_face_hidden_from_above": 0.66, "widest_opening_from_above_Å": 3.5, "widest_opening_with_one_missing_Å": 3.4, "face's_protons_left_in_the_cell": {"O–H": 1}, "energy_of_adding_the_first_eV": {"r²SCAN+rVV10": 0.08, "rev-vdW-DF2": 0.05, "optB88-vdW": -0.01, "HSE06-D3(BJ)": 0.02, "ωB97M-V": 0.09, "spread": "0.10 eV"}, "loss_by_heat": {"equation": "C₂H₂N₃* + H* → triazole", "doubts": ["Some of these results are doubtful; see the notes after them."], "top_eV": {"rev-vdW-DF2": 0.91, "optB88-vdW": 0.98, "HSE06-D3(BJ)": 0.98, "ωB97M-V": 1.09}, "reaction_energy_with_the_by_product_in_the_gas_eV": {"r²SCAN+rVV10": 2.02, "rev-vdW-DF2": 1.86, "optB88-vdW": 2.08, "HSE06-D3(BJ)": 1.97, "ωB97M-V": 2.05, "spread": "0.22 eV (11%)"}, "vibrations": "calculated", "log10_rate_per_molecule_per_second": {"r²SCAN+rVV10": [-5.5, -1.1, 1.9], "rev-vdW-DF2": [-3.6, 0.4, 3.2], "optB88-vdW": [-6.2, -1.7, 1.4], "HSE06-D3(BJ)": [-4.9, -0.6, 2.3], "ωB97M-V": [-5.9, -1.4, 1.6], "spread": [2.6, 2.1, 1.8]}, "notes_on_the_results": {"doubts": ["Another proposed path, which might be lower, came to nothing in DFT.", "The step C₂H₂N₃* + H* → triazole uses up a cell's 1 remaining acidic H, so by itself it can take at most 1 of its 5 molecules, and only thins the layer.", "The layer is crowded, in that its weakest molecule gains 0.6 eV less than a lone one in r²SCAN+rVV10. Any one molecule's loss can relieve that, so a fast loss may only thin the layer."]}}, "loss_by_H₂": {"equation": "C₂H₂N₃* + H₂ → triazole + H*", "doubts": ["Some of these results are doubtful; see the notes after them."], "top_eV": {"r²SCAN+rVV10": 1.24, "rev-vdW-DF2": 1.2, "optB88-vdW": 1.3, "HSE06-D3(BJ)": 1.23, "ωB97M-V": 1.47, "spread": "0.27 eV (22%)"}, "reaction_energy_with_the_by_product_in_the_gas_eV": {"r²SCAN+rVV10": 0.73, "rev-vdW-DF2": 0.61, "optB88-vdW": 0.79, "HSE06-D3(BJ)": 0.6, "ωB97M-V": 0.78, "spread": "0.19 eV (26%)"}, "vibrations": "calculated", "log10_rate_per_molecule_per_second": {"r²SCAN+rVV10": [-12.2, -9.3, -7.2], "rev-vdW-DF2": [-11.7, -8.8, -6.9], "optB88-vdW": [-12.9, -9.8, -7.7], "HSE06-D3(BJ)": [-12.0, -9.1, -7.1], "ωB97M-V": [-14.9, -9.0]}, "notes_on_the_results": {"doubts": ["The layer is crowded, in that its weakest molecule gains 0.6 eV less than a lone one in r²SCAN+rVV10. Any one molecule's loss can relieve that, so a fast loss may only thin the layer."]}}, "notes_on_the_results": {"doubts": ["By r²SCAN+rVV10 this form wouldn't be taken up in 100 s at 100 Pa and then stay for a second, between 100 and 300 °C, so the layer may not form.", "At 200 °C, with the inhibitor at 100 Pa and what it gives off at 0.1 Pa, this layer's free energy is about 1.7 eV a cell above that of a layer of 1 molecule, by r²SCAN+rVV10 and a lone molecule's thermal terms. So it would fill only with more of the inhibitor, or less of that gas."]}}}, "precursor_on_a_full_layer": {"TiN(100)": {"cell": "1.78 nm², with 230 atoms in the slab and its layer, 2×2 k-points and a cutoff of 540 eV", "not_searched": ["The clean face's reaction Ru(tmm)(CO)₃ → C₇H₅O₃Ru* + H*, by C–H scission, with the H going to the face's N wasn't searched here.", "The clean face's reaction Ru(tmm)(CO)₃ → RuC₇H₆O₃*, with new covalent bonds wasn't searched here."], "whole_molecule": {"held_by": "no bond or hydrogen bond, going by distances", "shortest_distances_Å": {"its H to an inhibitor's N": 2.52}, "height_of_its_Ru_above_the_undisturbed_layer's_highest_heavy_atom_Å": 3.2, "bader_charge_of_the_bound_molecule_e": 0.0, "binding_energy_eV": {"r²SCAN+rVV10": -0.65, "rev-vdW-DF2": -0.54, "optB88-vdW": -0.74, "spread": "0.20 eV (31%)"}, "vibrations": "estimated", "desorption": {"log10_prefactor_per_second_at_250_C": 17.6, "log10_rate_constant_per_second": {"r²SCAN+rVV10": [11.1, 12.4, "at once"], "rev-vdW-DF2": [12.4, "at once", "at once"], "optB88-vdW": [10.0, 11.5, 12.4], "spread": [2.4, null, null]}}}, "fastest_reaction_by_r²SCAN+rVV10_at_250_C": {"equation": "[C₂H₂N₃]* + Ru(tmm)(CO)₃ → [C₂H₂N₃]Ru(tmm)(CO)₂* + CO, where the inhibitor's group is in square brackets", "doubts": ["Some of these results are doubtful; see the notes after them."], "sort": "an attack at a lone pair of the inhibitor's N", "lengths_at_its_top_Å": {"Ru–C, parting": 2.57, "Ru–N, forming": 2.2}, "barrier_eV": {"r²SCAN+rVV10": 1.31, "rev-vdW-DF2": 1.24, "optB88-vdW": 1.15, "spread": "0.16 eV (12%)"}, "reaction_energy_with_the_by_product_in_the_gas_eV": {"r²SCAN+rVV10": 0.44, "rev-vdW-DF2": 0.45, "optB88-vdW": 0.23, "spread": "0.22 eV (50%)"}, "desorption_barrier_of_the_by_product_eV": {"r²SCAN+rVV10": 0.27, "rev-vdW-DF2": 0.24, "optB88-vdW": 0.31, "spread": "0.07 eV (26%)"}, "vibrations": "estimated", "log10_prefactor_per_second_at_250_C": 12.7, "notes_on_the_results": {"doubts": ["The single point of the reaction's top lies 0.09 eV below the run that made its structure, so the two are probably in different electronic states."]}}, "log10_rate_of_the_fastest_reaction_per_site_per_second": {"r²SCAN+rVV10": [-9.1, -7.6, -6.5], "rev-vdW-DF2": [-9.5, -7.9, -6.7], "optB88-vdW": [-6.1, -5.1, -4.4], "spread": [3.4, 2.8, 2.3]}}, "SiO₂": {"note": "These take the layer as given, though r²SCAN+rVV10 doesn't show it to stay at 150 or 250 or 350 °C.", "cell": "1.45 nm², with 126 atoms in the slab and its layer, 1×1 k-points and a cutoff of 540 eV", "not_searched": ["The products of loss of its CO to the gas didn't keep their bonds as DFT relaxed them."], "whole_molecule": {"held_by": "no bond or hydrogen bond, going by distances", "shortest_distances_Å": {"its H to an inhibitor's N": 2.63}, "height_of_its_Ru_above_the_undisturbed_layer's_highest_heavy_atom_Å": 0.8, "bader_charge_of_the_bound_molecule_e": -0.01, "binding_energy_eV": {"r²SCAN+rVV10": -0.6, "rev-vdW-DF2": -0.51, "optB88-vdW": -0.77, "HSE06-D3(BJ)": -0.61, "ωB97M-V": -0.64, "spread": "0.26 eV (43%)"}, "vibrations": "estimated", "desorption": {"log10_prefactor_per_second_at_250_C": 17.6, "log10_rate_constant_per_second": {"r²SCAN+rVV10": [11.7, 12.9, "at once"], "rev-vdW-DF2": [12.8, "at once", "at once"], "optB88-vdW": [9.7, 11.3, 12.3], "HSE06-D3(BJ)": [12.7, "at once"], "ωB97M-V": [11.2, 12.5, "at once"]}}}, "fastest_reaction_by_r²SCAN+rVV10_at_250_C": {"equation": "[C₂H₂N₃]* + Ru(tmm)(CO)₃ → [C₂H₂N₃]Ru(tmm)(CO)₂* + CO, where the inhibitor's group is in square brackets", "doubts": ["Some of these results are doubtful; see the notes after them."], "sort": "an attack at a lone pair of the inhibitor's N", "lengths_at_its_top_Å": {"Ru–C, parting": 2.58, "Ru–N, forming": 2.74}, "barrier_eV": {"r²SCAN+rVV10": 1.86, "rev-vdW-DF2": 1.78, "optB88-vdW": 1.82, "HSE06-D3(BJ)": 1.93, "ωB97M-V": 1.81, "spread": "0.15 eV (8%)"}, "reaction_energy_with_the_by_product_in_the_gas_eV": {"r²SCAN+rVV10": 0.58, "rev-vdW-DF2": 0.59, "optB88-vdW": 0.41, "HSE06-D3(BJ)": 0.54, "ωB97M-V": 0.29, "spread": "0.30 eV (52%)"}, "desorption_barrier_of_the_by_product_eV": {"r²SCAN+rVV10": 0.16, "rev-vdW-DF2": 0.16, "optB88-vdW": 0.22, "HSE06-D3(BJ)": 0.19, "ωB97M-V": 0.18, "spread": "0.06 eV (38%)"}, "vibrations": "estimated", "log10_prefactor_per_second_at_250_C": 13.4, "notes_on_the_results": {"doubts": ["Its saddle wasn't followed down to the reactants and the products."]}}, "log10_rate_of_the_fastest_reaction_per_site_per_second": {"r²SCAN+rVV10": [-16.0, -13.0, -10.9], "rev-vdW-DF2": [-16.2, -13.1, -11.0], "optB88-vdW": [-13.5, -11.0, -9.2], "HSE06-D3(BJ)": [-16.7, -13.6], "ωB97M-V": [-14.9, -12.1, -10.2]}, "other_reactions": [{"equation": "O–H* + Ru(tmm)(CO)₃ → O–Ru(CO)₃(tmm·H)*", "doubts": ["Some of these results are doubtful; see the notes after them."], "r²SCAN+rVV10": {"reaction_energy_eV": 1.63}, "notes_on_the_results": {"doubts": ["At 250 °C its product mostly falls back.", "Its saddle wasn't followed down to the reactants and the products."]}}]}}, "precursor_on_a_layer_with_one_molecule_missing": {"TiN(100)": {"cell": "1.78 nm², with 223 atoms in the slab and its layer, 2×2 k-points and a cutoff of 540 eV", "not_searched": ["The clean face's reaction Ru(tmm)(CO)₃ → C₇H₅O₃Ru* + H*, by C–H scission, with the H going to the face's N wasn't searched here.", "The clean face's reaction Ru(tmm)(CO)₃ → RuC₇H₆O₃*, with new covalent bonds wasn't searched here."], "whole_molecule": {"held_by": "no bond or hydrogen bond, going by distances", "shortest_distances_Å": {"its O to the face's Ti": 2.63}, "height_of_its_Ru_above_the_undisturbed_layer's_highest_heavy_atom_Å": 1.3, "bader_charge_of_the_bound_molecule_e": 0.01, "binding_energy_eV": {"r²SCAN+rVV10": -0.97, "rev-vdW-DF2": -0.72, "optB88-vdW": -1.02, "spread": "0.30 eV (31%)"}, "vibrations": "estimated", "desorption": {"log10_prefactor_per_second_at_250_C": 17.6, "log10_rate_constant_per_second": {"r²SCAN+rVV10": [7.3, 9.3, 10.6], "rev-vdW-DF2": [10.3, 11.7, 12.7], "optB88-vdW": [6.7, 8.8, 10.2], "spread": [3.6, 2.9, 2.5]}}}, "fastest_reaction_by_r²SCAN+rVV10_at_250_C": {"equation": "[C₂H₂N₃]* + Ru(tmm)(CO)₃ → [C₂H₂N₃]Ru(tmm)(CO)₂* + CO, where the inhibitor's group is in square brackets", "doubts": ["Some of these results are doubtful; see the notes after them."], "sort": "an attack at a lone pair of the inhibitor's N", "lengths_at_its_top_Å": {"Ru–C, parting": 2.51, "Ru–N, forming": 2.2}, "barrier_eV": {"r²SCAN+rVV10": 1.74, "rev-vdW-DF2": 1.5, "optB88-vdW": 1.53, "spread": "0.24 eV (14%)"}, "top_eV": {"r²SCAN+rVV10": 0.76, "rev-vdW-DF2": 0.79, "optB88-vdW": 0.51, "spread": "0.28 eV (37%)"}, "reaction_energy_with_the_by_product_in_the_gas_eV": {"r²SCAN+rVV10": 0.46, "rev-vdW-DF2": 0.47, "optB88-vdW": 0.26, "spread": "0.21 eV (46%)"}, "desorption_barrier_of_the_by_product_eV": {"r²SCAN+rVV10": 0.19, "rev-vdW-DF2": 0.17, "optB88-vdW": 0.23, "spread": "0.06 eV (32%)"}, "vibrations": "estimated", "log10_prefactor_per_second_at_250_C": 12.8, "notes_on_the_results": {"doubts": ["The single point of the reaction's top lies 0.08 eV below the run that made its structure, so the two are probably in different electronic states."]}}, "log10_rate_of_the_fastest_reaction_per_site_per_second": {"r²SCAN+rVV10": [-10.3, -8.5, -7.3], "rev-vdW-DF2": [-10.6, -8.7, -7.4], "optB88-vdW": [-7.3, -6.1, -5.2], "spread": [3.3, 2.6, 2.2]}, "other_reactions": [{"equation": "Ru(tmm)(CO)₃ → Ru(tmm)(CO)₂* + CO*", "doubts": ["Its way in between the inhibitors wasn't followed all the way from the gas, and may have a higher point.", "Some of these results are doubtful; see the notes after them."], "r²SCAN+rVV10": {"reaction_energy_eV": -0.39}, "notes_on_the_results": {"doubts": ["Its saddle wasn't followed down to the reactants and the products."]}}]}, "SiO₂": {"note": "These take the layer as given, though r²SCAN+rVV10 doesn't show it to stay at 150 or 250 or 350 °C.", "cell": "1.45 nm², with 121 atoms in the slab and its layer, 1×1 k-points and a cutoff of 540 eV", "whole_molecule": {"held_by": "no bond or hydrogen bond, going by distances", "shortest_distances_Å": {"its C to an inhibitor's H": 2.51}, "height_of_its_Ru_above_the_undisturbed_layer's_highest_heavy_atom_Å": 0.8, "bader_charge_of_the_bound_molecule_e": 0.0, "binding_energy_eV": {"r²SCAN+rVV10": -0.66, "rev-vdW-DF2": -0.61, "optB88-vdW": -0.85, "HSE06-D3(BJ)": -0.7, "ωB97M-V": -0.7, "spread": "0.24 eV (36%)"}, "vibrations": "estimated", "desorption": {"log10_prefactor_per_second_at_250_C": 17.6, "log10_rate_constant_per_second": {"r²SCAN+rVV10": [11.0, 12.2, 13.1], "rev-vdW-DF2": [12.8, "at once"], "optB88-vdW": [8.8, 10.5], "HSE06-D3(BJ)": [10.6, 11.9, 12.8], "ωB97M-V": [10.6, 12.0, 12.8]}}}, "fastest_reaction_by_r²SCAN+rVV10_at_250_C": {"equation": "O–H* + Ru(tmm)(CO)₃ → O–Ru(CO)₃(tmm·H)*", "doubts": ["Some of these results are doubtful; see the notes after them."], "sort": "addition of the face's O–H to its tmm ligand and its Ru", "lengths_at_its_top_Å": {"O–H, parting": 1.5, "H–C, forming": 1.23, "Ru–O, forming": 3.09}, "barrier_eV": {"r²SCAN+rVV10": 1.54, "rev-vdW-DF2": 1.56, "optB88-vdW": 1.43, "HSE06-D3(BJ)": 1.67, "ωB97M-V": 1.54, "spread": "0.24 eV (16%)"}, "top_eV": {"r²SCAN+rVV10": 0.88, "rev-vdW-DF2": 0.95, "optB88-vdW": 0.58, "HSE06-D3(BJ)": 0.97, "ωB97M-V": 0.84, "spread": "0.39 eV (44%)"}, "reaction_energy_eV": {"rev-vdW-DF2": -0.19, "optB88-vdW": -0.68, "HSE06-D3(BJ)": -0.25, "ωB97M-V": -0.5}, "vibrations": "calculated and estimated", "log10_prefactor_per_second_at_250_C": 12.8, "notes_on_the_results": {"doubts": ["By r²SCAN+rVV10 at 250 °C its product mostly falls back, so its rate rests on the assumed further step, and would be higher if that is quicker."]}}, "log10_rate_of_the_fastest_reaction_per_site_per_second": {"rev-vdW-DF2": [-13.2, -13.4, -12.2], "optB88-vdW": [-7.9, -8.7, -9.4], "HSE06-D3(BJ)": [-12.7, -12.8, -11.3], "ωB97M-V": [-10.8, -10.4, -9.7]}, "other_reactions": [{"equation": "Ru(tmm)(CO)₃ → Ru(tmm)(CO)₂* + CO", "r²SCAN+rVV10": {"reaction_energy_with_the_by_product_in_the_gas_eV": 1.32}}]}}, "comparison": {"about": "These are calculated steps on ideal slabs, and no forecast of whether or where a film grows, even where the methods agree. A rule that we built on such steps called 22 of 50 published cases of selective deposition rightly (44%), where always saying “no selectivity” gets 25. What follows comes from the same states as the rates above. The precursor's uptake is how often an empty site gains it for at least a second. Where the bound molecule stays that long, every collision is assumed to count, less any that a calculated saddle before that state turns back. Otherwise it's the collisions times the chance of its likeliest reaction that leaves its central atom there. It has a range where a product can fall back or carry that atom off, or where the whole molecule, if it ignored its neighbours, would fill most sites but leaves within a second, as the further step that uses that state up takes a second or no time. Where r²SCAN+rVV10 has a by-product leave within that second, its calculated exit is the further step, and gives no range. By our own criterion the inhibitor stays where a lone molecule takes the layer's form within 100 s at 100 Pa, and then can't return to the gas within a second. A form that loses an H to a metal, or an acidic one to a bare metallic nitride's N or a metal's adsorbed O (whose hop to the metal is assumed), stays instead unless it's over 0.2 eV uphill in free energy, with that H adsorbed or gone as H₂ at 0.1 Pa, and always where we lack the H's energy. The layer is then taken to be complete, unless heat removes one of its molecules, or takes one over the top of a scission on a metal (other than a β hydrogen's), within a second, which may only thin it, and the precursor then has no rate. Nor has it where a form that wouldn't last crosses such a top, or loses one of two fragments other than H, sooner than it returns to the gas. Otherwise, where no form stays the surface is taken to be clean, though a few molecules may still break there, and where only another form does, whose layer wasn't calculated, the precursor has no rate. A layer is full by our own cut-off on what a further molecule gains, and a missing molecule's site is as it was before the inhibitor came. Further bonds, cross-links and reactions of a molecule's leftover ligands are left out, and only a few sorts of loss were searched. A form that has given off a by-product is assumed not to return, though on a hydroxylated oxide it might, by taking a neighbouring OH's proton.", "the_inhibitor's_fate": {"TiN(100)": {"note": "These leave out its decomposition, which has no calculated rate.", "r²SCAN+rVV10": ["stays unless it decomposes", "stays unless it decomposes", "stays unless it decomposes"], "rev-vdW-DF2": ["stays unless it decomposes", "stays unless it decomposes", "stays unless it decomposes"], "optB88-vdW": ["stays unless it decomposes", "stays unless it decomposes", "stays unless it decomposes"]}, "SiO₂": {"r²SCAN+rVV10": ["reacts too slowly to stay", "reacts too slowly to stay", "reacts too slowly to stay"], "rev-vdW-DF2": ["reacts too slowly to stay", "reacts too slowly to stay", "reacts too slowly to stay"], "optB88-vdW": ["reacts too slowly to stay", "reacts too slowly to stay", "is thinned by heat"], "HSE06-D3(BJ)": ["reacts too slowly to stay", "reacts too slowly to stay", "reacts too slowly to stay"], "ωB97M-V": ["reacts too slowly to stay", "reacts too slowly to stay", "reacts too slowly to stay"]}}, "log10_of_the_precursor's_uptake_on_TiN(100)_over_that_on_SiO₂": {"without the inhibitor": {"r²SCAN+rVV10": [7.6, "6.8 to 8.0", "3.2 to 9.5"], "rev-vdW-DF2": ["5.3 to 7.1", "2.6 to 7.3", "0.3 to 8.0"], "optB88-vdW": [4.2, "1.8 to 5.7", "-0.4 to 6.8"], "spread": [3.4, 5.0, 3.6]}}, "at_250_C": {"the inhibitor": "By r²SCAN+rVV10, on TiN(100) the inhibitor stays unless it decomposes, and on SiO₂ it reacts too slowly to stay. On TiN(100) the layer's form lasts only if the H that it loses is carried off. On TiN(100) no rate is given for the layer's loss by heat. On SiO₂ the inhibitor would react in about 10^2.8 s, so a longer dose or a slightly lower barrier would leave some of it.", "without the inhibitor": "By r²SCAN+rVV10, on TiN(100) the precursor is taken up by reacting (Ru(tmm)(CO)₃ → Ru(tmm)(CO)₂* + CO*), at about 10^3 s⁻¹, or at about 10^4 s⁻¹ if the product of another path (Ru(tmm)(CO)₃ → RuC₇H₆O₃*, with new covalent bonds), which can fall back, is used up at once. On SiO₂ the precursor is taken up by reacting (O–H* + Ru(tmm)(CO)₃ → O–Ru(CO)₃(tmm·H)*), at about 10^-4 s⁻¹. Its calculated uptake is at least tenfold faster on TiN(100) by all 3 methods."}}, "run_times": {"about": "Measured hours of all the calculations that this pair draws on, most of which other records share. A card is a GPU.", "programs": ["dft", "dft", "PET-MAD-S 1.6.0", "dft-python", "simple-dftd3 1.7"], "r²SCAN+rVV10": {"core_hours": 1638.71}, "rev-vdW-DF2": {"core_hours": 190.52}, "optB88-vdW": {"core_hours": 251.77}, "HSE06-D3(BJ)": {"core_hours": 62.16, "card_hours": 0.11}, "ωB97M-V": {"core_hours": 226.18, "card_hours": 0.22}, "searches, and other runs": {"core_hours": 778.15, "card_hours": 0.37}}}